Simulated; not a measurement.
{"formula": "LaZnBiO", "space_group": "P4/nmm", "property": "spin–orbit splittings at the band edges", "method": {"name": "r²SCAN with spin–orbit coupling", "program": "dft", "known_error": "In our tests on 11 semiconductors with no atom heavier than tellurium, r²SCAN's split-off energies were typically 5% under the measured ones (in Carrier and Wei, arXiv:cond-mat/0403409), while its gaps are usually too narrow, and its spin splittings have had only one test against measurement (Sakano et al., arXiv:1205.3005)."}, "notes": ["The bands, and so the gap, were made self-consistent with spin–orbit coupling, with no atom moved.", "The remaining notes are on the crystal's structure and ground state.", "Without spin–orbit coupling, the gap in r²SCAN of a compound of Pb, Bi or Po can be far wider than the real one, as it is in PbTe and Bi₂Te₃.", "With spin–orbit coupling a gap in r²SCAN is usually too narrow, so it needn't be nearer the real one than the gap without."], "values": {"r²SCAN_gap_without_the_coupling_eV": 0.21, "r²SCAN_gap_with_the_coupling_eV": 0.0}, "structure": {"origin_choice": 2, "cell": {"a": 4.274, "c": 9.781}, "sites": [["La", "2c", 0.25, 0.25, 0.3839], ["Zn", "2a", 0.75, 0.25, 0], ["Bi", "2c", 0.25, 0.25, 0.8168], ["O", "2b", 0.75, 0.25, 0.5]], "relaxed_in": "r²SCAN", "starting_structure": "a calculated one from the Alexandria database"}, "ground_state": {"method": "r²SCAN", "program": "dft", "energy_above_hull_meV_per_atom": 7, "magnetic_order": "none"}, "notes_on_the_results": {"notes": ["With the coupling any gap is under 0.05 eV in this functional, so there are no band edges to tell of."]}, "run_times": {"this_property": ["r²SCAN+SOC single point with band energies (8 atoms, 100 k-points, with a search for the band edges over many further k-points): 16 s on 16 vCPUs (AMD EPYC)."]}}